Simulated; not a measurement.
{"formula": "BaHfZnAs3", "space_group": "P2_1/m", "property": "relaxed structure and formation energy", "method": {"name": "r²SCAN+rVV10", "program": "dft"}, "notes": ["A learned potential took the relaxation's first steps, and DFT finished it. No distortion of lower symmetry was looked for, except any that an order of spins or orbitals brings, so the crystal may be unstable against one.", "The values with spin–orbit coupling rest on a further run, with no atom moved. All the others leave it out.", "The hull is built from a list of measured and predicted phases of these elements, in the same method. Most of those were relaxed by a learned potential and then loosely by DFT, which in a few left the potential's cell as it was.", "In our tests the cohesive energies of 22 transition metals missed by 0.4 eV per atom on average, and a compound carries its elements' errors in proportion.", "The states at the Fermi level are averaged over about 0.1 eV.", "A label such as As1 counts that element's sites, in the structure's order.", "The formation energy is relative to bcc Ba, hcp Hf, hcp Zn and grey As.", "Our list of phases has no other structure of this formula, so none was compared."], "structure": {"cell": {"a": 8.533, "b": 3.994, "c": 9.366, "beta": 111.21}, "sites": [["Ba", "2e", 0.2208, 0.25, 0.2507], ["Hf", "2e", 0.6786, 0.25, 0.1426], ["Zn", "2e", 0.088, 0.25, 0.5999], ["As", "2e", 0.1117, 0.25, 0.87], ["As", "2e", 0.5296, 0.25, 0.8374], ["As", "2e", 0.7612, 0.25, 0.4527]], "relaxed_in": "r²SCAN+rVV10", "before_relaxation": {"source": "a calculated one from the Alexandria database", "space_group": "P2_1/m", "cell": {"a": 8.615, "b": 4.052, "c": 9.486, "beta": 111.93}, "sites": [["Ba", "2e", 0.2205, 0.25, 0.25], ["Hf", "2e", 0.6775, 0.25, 0.1419], ["Zn", "2e", 0.0916, 0.25, 0.6002], ["As", "2e", 0.1139, 0.25, 0.8701], ["As", "2e", 0.5293, 0.25, 0.8365], ["As", "2e", 0.7579, 0.25, 0.4515]]}}, "values": {"formation_energy_eV_per_atom": -0.936, "energy_above_hull_meV_per_atom": 65, "cohesive_energy_eV_per_atom": 4.23, "band_gap_eV": 0.0, "states_at_fermi_level_per_eV_per_atom": 0.38, "unenhanced_sommerfeld_coefficient_mJ_per_K2_per_mol_of_atoms": 0.9, "density_g_per_cm3": 6.76, "volume_Å3_per_atom": 24.8, "magnetic_order": "none", "formation_energy_with_spin_orbit_eV_per_atom": -0.938, "band_gap_with_spin_orbit_eV": 0.0, "states_at_fermi_level_with_spin_orbit_per_eV_per_atom": 0.38, "dimensions_of_bonding": 3, "is_polar": false, "nearest_neighbours_Å": {"Zn–As": 2.46, "Hf–As": 2.68, "Ba–As": 3.24}, "neighbours": {"Ba": "7 As at 3.24 to 3.38 Å", "Hf": "6 As at 2.68 to 2.73 Å and 2 Zn at 3.21 Å [HfAs₆ octahedron, angles 81 to 97°]", "Zn": "4 As (1 at 2.46, 2 at 2.52 and 1 at 2.63 Å), 2 Zn at 2.78 Å and 2 Hf at 3.21 Å [ZnAs₄ tetrahedron, angles 102 to 115°]", "As1": "1 Zn at 2.46 Å, 2 Hf at 2.71 Å and 3 Ba (2 at 3.32 and 1 at 3.34 Å)", "As2": "3 Hf (1 at 2.68 and 2 at 2.72 Å) and 2 Ba at 3.24 Å", "As3": "3 Zn (2 at 2.52 and 1 at 2.63 Å), 1 Hf at 2.73 Å and 2 Ba at 3.38 Å"}, "shortest_distances_of_other_pairs_Å": {"Hf–Hf": 3.81, "Ba–Zn": 3.83, "Ba–Ba": 3.99}, "lowest_mixture_of_other_formulas": [{"formula": "BaZn2As2", "space_group": "Pnma", "share_of_atoms": 0.417, "formation_energy_eV_per_atom": -0.846, "structure_is_from": "the Materials Project"}, {"formula": "BaHfAs2", "space_group": "R-3m", "share_of_atoms": 0.333, "formation_energy_eV_per_atom": -1.288, "structure_is_from": "Alexandria"}, {"formula": "HfAs2", "space_group": "Pnma", "share_of_atoms": 0.25, "formation_energy_eV_per_atom": -0.878, "structure_is_from": "the Materials Project"}], "energy_above_that_mixture_meV_per_atom": 65}, "notes_on_the_results": {"notes": ["Through its 7 As, Ba shares faces with 2 Ba, edges with 2 Ba, 4 Hf and 3 Zn, and corners with 6 Hf and 3 Zn. Through its 6 As, Hf shares edges with 4 Ba, 4 Hf and 2 Zn, and corners with 6 Ba and 1 Zn. Through its 4 As, Zn shares edges with 3 Ba, 2 Hf and 2 Zn, and corners with 3 Ba, 1 Hf and 2 Zn (Zn–As–Zn 105°).", "No lower state came from starting with parallel spins."], "on_the_method": {"known_error": "On compounds with a large volume per atom in our tests, it missed measured formation enthalpies by 0.06 eV per atom and volumes by 1.7% on average. Its competing phases and elements may have used any of our builds. Put on one zero, their energies agreed within 0.13 meV per atom in nine of ten, but about one magnetic run in fifty ended in another state."}}, "run_times": {"relaxation_and_ground_state": ["The learned potential PET-MAD, first guess at the structure, which DFT may not use (12 atoms): 16 s on 4 vCPUs (AMD EPYC).", "r²SCAN+rVV10 single point (12 atoms, 36 k-points, spin-polarised): 39 s on 4 vCPUs (Intel Xeon).", "r²SCAN+rVV10 single point, 4 runs (12 atoms): from 7 s (120 k-points, light settings) to 33 s (320 k-points) on 16 vCPUs, summing to 56 s.", "r²SCAN+rVV10 relaxation, 2 runs (12 atoms): 18 s (120 k-points, 7 steps) and 29 s (320 k-points, 6 steps) on 16 vCPUs (AMD EPYC).", "r²SCAN+rVV10 single point with band energies (12 atoms, 144 k-points, bands at 234 k-points): 21 s on 16 vCPUs (Intel Xeon).", "r²SCAN+rVV10 single point with density of states (12 atoms, 72 k-points, 576-point k-mesh for the density of states): 20 s on 16 vCPUs (AMD EPYC).", "r²SCAN+rVV10+SOC single point with density of states (12 atoms, 72 k-points, 576-point k-mesh for the density of states): 45 s on 16 vCPUs (AMD EPYC).", "Together these used 54 vCPU-minutes."]}}